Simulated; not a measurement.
{"formula": "Ta6FeRu5", "space_group": "Immm", "property": "magnetic ground state among collinear orders", "method": {"name": "r²SCAN", "program": "dft", "known_error": "On metals of V to Ni other than oxides and halides in our tests, it told rightly whether a magnet has a net moment or is an antiferromagnet in 82 of 96, made strong magnets' net moments 14% too large on average, and gave moments to 13 of 22 that have no magnetic order. Its competing phases and elements may have used any of our builds. Put on one zero, their energies agreed within 0.13 meV per atom in nine of ten, but about one magnetic run in fifty ended in another state."}, "notes": ["The moments are spins alone, and a site's is that within a sphere whose radius is about 0.4 of its atom's shortest bond.", "A label such as Ta1 counts that element's sites, in the structure's order.", "The values with spin–orbit coupling rest on a further run, with no atom moved and the spins started along c. All the others leave it out.", "r²SCAN puts the magnetic metals Cr, Fe and Co too low in energy beside many of their compounds, so one that has been made can seem unstable, most of all where that element is among its competing phases.", "Plain r²SCAN's moments in the antiferromagnetic metals that we tested were about right where the measured ones are large, but 1 to 2 μB too high where those are about 2 μB or less. Plain r²SCAN also gives moments, small or large, to many metals that have no magnetic order."], "caution": "Some of these results are doubtful; see the notes after them.", "structure": {"cell": {"a": 4.422, "b": 6.297, "c": 13.377}, "sites": [["Ta", "4g", 0, 0.2382, 0], ["Ta", "8l", 0, 0.2566, 0.3383], ["Fe", "2b", 0, 0.5, 0.5], ["Ru", "2c", 0.5, 0.5, 0], ["Ru", "4i", 0, 0, 0.1766], ["Ru", "4j", 0.5, 0, 0.3354]], "relaxed_in": "r²SCAN", "starting_structure": "a calculated one from the Alexandria database"}, "values": {"magnetic_order": "antiferromagnetic", "kind_of_order_is_decided_in_this_method": false, "net_moment_μB_per_formula_unit": 0.0, "site_moments_μB": {"Ta1": [0.04, -0.04], "Fe": [2.13, -2.13], "Ru1": [0.1, -0.1], "Ru2": [0.23, -0.23], "Ru3": [0.04, -0.04]}, "with_spin_orbit": {"sizes_of_spin_moments_μB": {"Fe": 2.13, "Ru": {"from": 0.04, "to": 0.23}}}, "without_it_on_the_same_k_points": {"sizes_of_spin_moments_μB": {"Fe": 2.13, "Ru": {"from": 0.04, "to": 0.23}}}, "list_of_orders": [{"order": "the ground state's order (spins opposed in none of the Fe–Fe pairs at 4.42 Å, none at 6.30 Å and all at 7.72 Å)", "energy_meV_per_magnetic_atom": -2.9}, {"order": "spins opposed in all of the Fe–Fe pairs at 4.42 Å, all at 6.30 Å and half at 7.72 Å", "energy_meV_per_magnetic_atom": -1.8}, {"order": "parallel spins", "energy_meV_per_magnetic_atom": 0}, {"order": "spins opposed in all of the Fe–Fe pairs at 4.42 Å, none at 6.30 Å and half at 7.72 Å", "energy_meV_per_magnetic_atom": 0.9}]}, "ground_state": {"method": "r²SCAN", "program": "dft", "energy_above_hull_meV_per_atom": 51}, "notes_on_the_results": {"notes": ["By their coarse meshes of k-points, the list's energies can be several meV off.", "The magnetic order is undecided, since the lowest states are too close to rank with confidence. One of them has a net moment of 2.5 μB per formula unit, and the values are for another. Spins are parallel out to 7.69 Å, and opposed in all of the Fe–Fe pairs at 7.72 Å and in none at 8.84 Å. The spins form alternating (001) layers, 6.7 Å apart.", "This is the lowest state found from ten collinear starts. The list's distances and energies, per Fe, are from rougher runs with fewer k-points, on the structure relaxed from parallel spins. With the two compared states relaxed and with the full k-points, this state lies 2.2 meV per Fe below parallel spins. The list leaves out further states, from +1.2 up."]}}